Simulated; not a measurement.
{"formula": "MgNiCoO4", "space_group": "Imma", "property": "plasma frequency and Fermi velocity", "method": {"name": "r²SCAN+U (U = 2.4 eV on Ni and 2.3 eV on Co)", "program": "The DFT code and BoltzTraP2 26.3.1", "known_error": "In our tests on 28 metals, its plasma frequencies missed the measured ones by 13% in the median and were mostly too high, most of all in the magnets Fe and FeSn, at 1.7 and 2.6 times the measured."}, "notes": ["BoltzTraP2 interpolated the bands from 621 irreducible k-points. The sums over the Fermi surface are at 300 K, without spin–orbit coupling. The plasma frequency is Drude's, unscreened. All electrons are taken to have one mean free path λ, which isn't calculated. Correlations that make electrons heavier are left out.", "These figures depend on the U, and this method can leave a real Mott insulator metallic.", "These are the figures of the magnetic order that is given, and can change much with that order.", "The remaining notes are on the crystal's structure and ground state.", "r²SCAN+U can choose the wrong magnetic order, or give one to a crystal that really has none."], "caution": "Some of these results are doubtful; see the notes after them.", "values": {"plasma_frequency_eV": 0.47, "rms_fermi_velocity_1e5_m_per_s": 1.15, "resistivity_times_mean_free_path_1e-16_ohm_m2": 271, "lowest_plasma_frequency_eV": 0.43, "highest_plasma_frequency_eV": 0.52, "resistivity_times_mean_free_path_along_best_axis_1e-16_ohm_m2": 214, "resistivity_times_mean_free_path_along_worst_axis_1e-16_ohm_m2": 321, "spin_polarisation_of_current_percent": 100}, "structure": {"cell": {"a": 5.706, "b": 5.692, "c": 8.359}, "sites": [["Mg", "4e", 0, 0.25, 0.6187], ["Ni", "4a", 0, 0, 0], ["Co", "4c", 0.25, 0.25, 0.25], ["O", "8h", 0, 0.0264, 0.2476], ["O", "8i", 0.2221, 0.25, 0.022]], "relaxed_in": "r²SCAN+U (U = 2.4 eV on Ni and 2.3 eV on Co)", "starting_structure": "a calculated one from the Alexandria database"}, "ground_state": {"method": "r²SCAN+U", "program": "dft", "energy_above_hull_meV_per_atom": 28, "magnetic_order": "ferromagnetic"}, "notes_on_the_results": {"notes": ["The plasma frequency is 0.52 eV along c, 0.44 along b and 0.43 along a, with a root mean square of 0.47.", "The resistivity times λ is 214 × 10⁻¹⁶ Ω m² along c, 303 along b and 321 along a, with a harmonic mean of 271.", "The mean plasma frequency is 0.47 eV for the majority spin and 0.00 eV for the minority spin, which add in squares. In these sums the two spins have 0.06 and 0.00 states per eV and atom. With one relaxation time, the current's spin polarisation is 100%, in favour of the majority spin.", "In this method it has few carriers, whose number rests on a slight overlap of the bands, so these figures are only rough.", "The remaining notes are on the crystal's structure and ground state.", "The crystal comes out as a metal with its U, which suits insulators: a U favours moments, and an order of charges or orbitals that would open a gap can be missed."]}, "run_times": {"this_property": ["r²SCAN+U single point with band energies, 5 runs (14 atoms, 9×9×9 k-mesh, spin-polarised): from 23 s (bands at 95 k-points) to 45 s (bands at 621 k-points) on 16 vCPUs (AMD EPYC), summing to 2.7 min.", "BoltzTraP2, band interpolation and Boltzmann transport, 3 runs (14 atoms, 4 bands): from 3 s (95 irreducible k-points) to 6 s (621 irreducible k-points) on 4 vCPUs (AMD EPYC), summing to 13 s.", "Together these used 44 vCPU-minutes."]}}